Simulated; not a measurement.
{"formula": "MgPd2Sb", "space_group": "P6_3/mmc", "property": "electric field gradients and quadrupole couplings", "method": {"name": "r²SCAN", "program": "our DFT code", "known_error": "In our tests on 74 crystals, 83 quadrupole couplings of various elements lay typically 10% from the measured ones, and within 25% four times in five, though small ones can be far off."}, "notes": ["The gradients are for atoms at rest. Vzz is the tensor's principal value of largest size. A coupling is the size of eQVzz/h, for the isotope's tabulated quadrupole moment Q (Stone, IAEA, INDC(NDS)-0833, 2021).", "Spin–orbit coupling is left out, which can move the gradients at and beside Sb. In our tests it moved some heavy elements' by next to nothing, and Bi's in Bi₂Se₃ by over half.", "The gradient at Pd is what is left of large parts that cancel. In our repeats of gradients over 0.3 × 10²¹ V/m² that passed our other checks, our DFT code's and VASP's sizes differed by over a quarter at 3 of 36 sites of Pd and 12 of 55 of Pt."], "caution": "Some of these results are doubtful; see the notes after them.", "structure": {"cell": {"a": 4.497, "c": 8.189}, "sites": [["Mg", "2a", 0, 0, 0], ["Pd", "4f", "1/3", "2/3", 0.583], ["Sb", "2c", "1/3", "2/3", 0.25]], "relaxed_in": "r²SCAN", "starting_structure": "a calculated one from the Open Quantum Materials Database"}, "values": {"sites": {"Mg": {"Vzz_1e21_V_per_m2": 2.78, "asymmetry": 0.0, "isotope": "25Mg", "quadrupole_coupling_size_MHz": 13.4, "highest_NQR_line_MHz": 4.02}, "Pd": {"Vzz_1e21_V_per_m2": -2.84, "asymmetry": 0.0, "isotope": "105Pd", "quadrupole_coupling_size_MHz": 45.3, "highest_NQR_line_MHz": 13.6}, "Sb": {"Vzz_1e21_V_per_m2": -7.19, "asymmetry": 0.0, "Vzz_axis": "along c (towards a neighbouring Pd)", "isotope": "121Sb", "quadrupole_coupling_size_MHz": 94.4, "highest_NQR_line_MHz": 28.3}}}, "ground_state": {"method": "r²SCAN", "program": "our DFT code", "energy_above_hull_meV_per_atom": 45, "magnetic_order": "none"}, "notes_on_the_results": {"notes": ["By Löwdin's projections, Sb's p orbital along the axis of Vzz holds 1.29 electrons, and the two across it 1.25 each on average. These counts move charge from anions to cations, so they compare only between sites with like neighbours, and to about 0.03 electron. In our tests an imbalance of under 0.2 electron followed the gradient poorly.", "At Mg and Pd, a coarser mesh of k-points may change the gradient by up to a quarter, or by 0.04 × 10²¹ V/m² where it is small.", "The remaining notes are on the crystal's structure and ground state.", "Another structure of this formula, one from the Materials Project in space group Fm-3m, lies 14 meV per atom below the crystal."]}, "run_times": {"this_property": ["Our DFT code, r²SCAN single point with electric field gradients (8 atoms, 3,240 k-points): 10 s on 16 vCPUs (Intel Xeon).", "Our DFT code, r²SCAN single point with electric field gradients (8 atoms, 1,568 k-points): 20 s on 4 vCPUs (Intel Xeon).", "Our DFT code, r²SCAN single point (8 atoms, 726 k-points): 11 s on 4 vCPUs (AMD EPYC).", "Together these used 4.7 vCPU-minutes."]}}